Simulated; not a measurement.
{"material": "amorphous Mg₀.₈Al₀.₂O₁.₁ on Si", "family": "amorphous insulators on silicon, germanium and other cubic channels", "design": {"channel": "Si", "host": "Mg", "guest": "Al", "share": 0.2, "nitrogen": 0}, "what": "one cell of amorphous Mg₀.₈Al₀.₂O₁.₁", "formula": "Al12Mg48O66", "method": "Quenched from the melt with the learned potential PET-MAD, which also gave the vibrations, and relaxed with its cell in r²SCAN (our DFT code). The gap with vibrations is from one snapshot, so its difference from the gap at rest is noisy. A gap is at Γ. It passes over one filled level for every 20 anions, and up to as many empty ones that are spread over fewer than ten atoms. The optical permittivity is from r²SCAN in VASP.", "check_against_measurements": {"summary": "This method failed its check, against internal photoemission from one group on 12 channels and photoemission from seven groups on silicon. Between channels, a change in the insulator's conduction edge over the channel's valence edge was 0.68 eV off (root mean square), where 0.5 was allowed and predicting no change gives 0.70. A change of insulator was 0.69 eV off for electrons, against 0.64, and 0.87 for holes, against 0.92. Without silica, both were about twice as far off as predicting no change. Against internal photoemission, the conduction edges of insulators other than silica lay 0.5 eV too low on silicon, on average, and 0.5 eV too high on germanium. Barriers for holes were 0.7 eV too high on average, and Al₂O₃'s and HfO₂'s on silicon 0.9 to 2.3 eV too high. Nine of the alloy channels weren't compared, SiGe among them. The channel's gap, which the barrier for electrons subtracts, is unchecked, as are the density, the permittivity and the bonds.", "properties": {}}, "caveats": ["By our own rule, a cell is partly crystallised if its cations' strongest Bragg peak is over half a perfect crystal's. Glassy ones have 0.15 to 0.4 of it, and some lie between.", "The hybrid's gaps of these glasses can miss those of real films by about 2 eV either way. Silica's is 9.9 eV against a measured 8.9 (Afanas'ev and Stesmans, 2000)."], "quench_ps": 14.4, "partly_crystallised": false, "density_g_cm3": 2.804, "optical_permittivity_zz": 2.779, "gap_ev": {"r2scan": 3.385, "hse06": 4.378, "dielectric_dependent_pbe0": 6.142, "dielectric_dependent_pbe0_with_vibrations": 5.611}, "cations": {"Al": {"anions_around": 4.083, "median_bond_angstrom": 1.765}, "Mg": {"anions_around": 4.354, "median_bond_angstrom": 2.002}}, "largest_force_left_ev_angstrom": 0.046, "structure_from_learned_potential": {"lattice_angstrom": [[11.419, 0.0, 0.0], [0.0, 11.419, 0.0], [0.0, 0.0, 11.419]], "sites_fractional": [["Mg", 0.9354, 0.6294, 0.1031], ["O", 0.8349, 0.1676, 0.2375], ["O", 0.5772, 0.2172, 0.5068], ["O", 0.013, 0.23, 0.968], ["O", 0.5014, 0.2253, 0.7446], ["Mg", 0.2864, 0.94, 0.0295], ["Mg", 0.2743, 0.4761, 0.6742], ["Mg", 0.6134, 0.3095, 0.646], ["O", 0.5867, 0.4711, 0.9215], ["Al", 0.0136, 0.0302, 0.707], ["Mg", 0.6091, 0.2892, 0.8794], ["O", 0.7067, 0.018, 0.3641], ["O", 0.5622, 0.7391, 0.5697], ["Mg", 0.2083, 0.6473, 0.0155], ["O", 0.1257, 0.0339, 0.3629], ["Al", 0.9383, 0.2484, 0.5757], ["Mg", 0.0383, 0.5577, 0.8011], ["O", 0.8704, 0.144, 0.4853], ["Mg", 0.9777, 0.148, 0.3399], ["Al", 0.1678, 0.2986, 0.3742], ["Al", 0.2839, 0.4257, 0.9378], ["Al", 0.3516, 0.2497, 0.7582], ["O", 0.9568, 0.8046, 0.0065], ["Mg", 0.6006, 0.4562, 0.3187], ["Mg", 0.0464, 0.4642, 0.5107], ["O", 0.235, 0.7955, 0.9305], ["O", 0.0697, 0.2791, 0.4956], ["Mg", 0.8148, 0.3294, 0.177], ["Mg", 0.4062, 0.3318, 0.232], ["O", 0.0394, 0.8224, 0.2974], ["Al", 0.5111, 0.54, 0.806], ["O", 0.8153, 0.0723, 0.8642], ["Mg", 0.6695, 0.744, 0.4049], ["O", 0.3656, 0.4881, 0.8217], ["O", 0.5434, 0.8124, 0.3114], ["O", 0.2511, 0.901, 0.1985], ["O", 0.5646, 0.7752, 0.0807], ["Mg", 0.5104, 0.4808, 0.0796], ["Mg", 0.0865, 0.1641, 0.1082], ["Mg", 0.5458, 0.9848, 0.3065], ["Mg", 0.7976, 0.9739, 0.5076], ["O", 0.4384, 0.4155, 0.378], ["Mg", 0.4601, 0.0585, 0.8406], ["Mg", 0.8604, 0.2377, 0.87], ["Mg", 0.5907, 0.838, 0.7179], ["O", 0.2194, 0.0954, 0.0219], ["O", 0.9115, 0.4529, 0.8584], ["O", 0.9943, 0.1861, 0.7057], ["O", 0.1498, 0.5046, 0.9332], ["O", 0.8217, 0.7994, 0.4644], ["O", 0.1308, 0.014, 0.6079], ["O", 0.7429, 0.2966, 0.0115], ["Mg", 0.0569, 0.4936, 0.2526], ["Mg", 0.8381, 0.7371, 0.8899], ["O", 0.49, 0.6952, 0.7997], ["O", 0.1135, 0.5294, 0.6526], ["O", 0.4279, 0.9965, 0.4295], ["O", 0.2778, 0.8218, 0.5627], ["Mg", 0.6989, 0.6853, 0.1355], ["O", 0.9357, 0.4514, 0.1309], ["Mg", 0.2266, 0.7296, 0.2241], ["O", 0.3255, 0.595, 0.5706], ["Mg", 0.5983, 0.213, 0.0969], ["Mg", 0.6084, 0.9331, 0.0384], ["Mg", 0.349, 0.2034, 0.0409], ["O", 0.3601, 0.6746, 0.0944], ["Mg", 0.1463, 0.1473, 0.877], ["Mg", 0.5321, 0.0516, 0.5695], ["O", 0.0117, 0.0101, 0.1444], ["Al", 0.4747, 0.7109, 0.2032], ["O", 0.6719, 0.5711, 0.444], ["O", 0.0364, 0.7525, 0.515], ["O", 0.7787, 0.6204, 0.6644], ["O", 0.0536, 0.9939, 0.8505], ["O", 0.4476, 0.9387, 0.9602], ["O", 0.8421, 0.7133, 0.239], ["O", 0.751, 0.3645, 0.3366], ["Mg", 0.8175, 0.4827, 0.4322], ["O", 0.7858, 0.945, 0.1034], ["Mg", 0.289, 0.9602, 0.6675], ["Mg", 0.433, 0.7663, 0.9552], ["Mg", 0.8191, 0.457, 0.7135], ["Mg", 0.9178, 0.9952, 0.9841], ["O", 0.7897, 0.6243, 0.0071], ["O", 0.5718, 0.4889, 0.6695], ["O", 0.1788, 0.453, 0.3759], ["Al", 0.6428, 0.6043, 0.5914], ["Mg", 0.7633, 0.4652, 0.9607], ["O", 0.1077, 0.628, 0.1544], ["Al", 0.7754, 0.9753, 0.7559], ["O", 0.283, 0.1119, 0.748], ["O", 0.3671, 0.1731, 0.2077], ["Al", 0.939, 0.7252, 0.3806], ["O", 0.4562, 0.9475, 0.6992], ["O", 0.898, 0.9397, 0.6609], ["O", 0.8869, 0.3949, 0.5687], ["Al", 0.1119, 0.9458, 0.2392], ["Mg", 0.1911, 0.1823, 0.5868], ["O", 0.5661, 0.3527, 0.179], ["Mg", 0.4078, 0.8215, 0.4292], ["O", 0.2647, 0.286, 0.8818], ["O", 0.2789, 0.2115, 0.432], ["Mg", 0.3051, 0.077, 0.3305], ["O", 0.3541, 0.6904, 0.3265], ["Mg", 0.0752, 0.8267, 0.8832], ["Mg", 0.4185, 0.2902, 0.4891], ["Mg", 0.914, 0.8523, 0.1648], ["Mg", 0.1201, 0.9004, 0.4821], ["Mg", 0.7238, 0.2042, 0.3996], ["Mg", 0.0147, 0.3986, 0.9874], ["O", 0.737, 0.3129, 0.7609], ["Mg", 0.9001, 0.7535, 0.6296], ["O", 0.7231, 0.8493, 0.8273], ["O", 0.9617, 0.5647, 0.3898], ["Mg", 0.3329, 0.5416, 0.4082], ["Al", 0.7494, 0.044, 0.2143], ["O", 0.6039, 0.0593, 0.1637], ["O", 0.678, 0.9889, 0.6363], ["O", 0.3067, 0.3184, 0.6295], ["Mg", 0.1721, 0.6794, 0.5819], ["O", 0.3512, 0.4002, 0.0726], ["O", 0.0842, 0.2596, 0.2526], ["O", 0.5715, 0.5868, 0.2055], ["O", 0.5005, 0.1849, 0.9629], ["O", 0.9829, 0.7184, 0.7835], ["Mg", 0.4049, 0.7228, 0.6479]]}, "structure_after_r2scan": {"lattice_angstrom": [[11.331, -0.145, 0.088], [-0.145, 11.5, 0.121], [0.088, 0.121, 11.577]], "sites_fractional": [["Mg", 0.9221, 0.6303, 0.1079], ["O", 0.7986, 0.1841, 0.2414], ["O", 0.5778, 0.2253, 0.5151], ["O", 0.0038, 0.2255, 0.9676], ["O", 0.5, 0.2356, 0.7617], ["Mg", 0.2779, 0.9441, 0.0263], ["Mg", 0.2706, 0.4593, 0.6716], ["Mg", 0.6072, 0.3203, 0.6572], ["O", 0.5823, 0.4696, 0.9188], ["Al", 0.0251, 0.0317, 0.7018], ["Mg", 0.608, 0.2873, 0.8968], ["O", 0.7485, 0.9645, 0.3348], ["O", 0.5523, 0.7383, 0.5785], ["Mg", 0.2028, 0.6516, 0.0165], ["O", 0.167, 0.0077, 0.3816], ["Al", 0.9405, 0.2458, 0.5628], ["Mg", 0.0436, 0.5574, 0.8048], ["O", 0.8662, 0.1487, 0.4713], ["Mg", 0.9499, 0.1488, 0.3161], ["Al", 0.1649, 0.2961, 0.3638], ["Al", 0.2803, 0.4301, 0.935], ["Al", 0.3475, 0.2394, 0.7677], ["O", 0.9446, 0.8232, 0.0021], ["Mg", 0.5992, 0.4693, 0.3187], ["Mg", 0.0511, 0.4618, 0.5065], ["O", 0.233, 0.7997, 0.9241], ["O", 0.0742, 0.2846, 0.4889], ["Mg", 0.7798, 0.3424, 0.17], ["Mg", 0.3985, 0.3458, 0.2348], ["O", 0.0358, 0.8119, 0.291], ["Al", 0.5105, 0.5403, 0.8065], ["O", 0.8072, 0.078, 0.8336], ["Mg", 0.7132, 0.7414, 0.3584], ["O", 0.3595, 0.4934, 0.8151], ["O", 0.552, 0.7902, 0.3165], ["O", 0.2365, 0.8988, 0.1839], ["O", 0.5582, 0.7803, 0.0824], ["Mg", 0.5148, 0.4707, 0.0748], ["Mg", 0.0699, 0.1581, 0.1101], ["Mg", 0.5731, 0.9539, 0.3262], ["Mg", 0.8157, 0.9631, 0.4904], ["O", 0.4382, 0.4223, 0.3783], ["Mg", 0.4657, 0.0655, 0.8522], ["Mg", 0.8516, 0.2418, 0.8704], ["Mg", 0.5889, 0.8383, 0.7153], ["O", 0.2057, 0.0969, 0.033], ["O", 0.9166, 0.4509, 0.852], ["O", 0.007, 0.1831, 0.6845], ["O", 0.1472, 0.5064, 0.9382], ["O", 0.8408, 0.7867, 0.4672], ["O", 0.1592, 0.0162, 0.6249], ["O", 0.7507, 0.3078, 0.0018], ["Mg", 0.0511, 0.4984, 0.2484], ["Mg", 0.8413, 0.7389, 0.885], ["O", 0.4911, 0.6949, 0.8099], ["O", 0.1101, 0.5206, 0.6543], ["O", 0.4477, 0.9866, 0.4346], ["O", 0.2925, 0.8124, 0.5993], ["Mg", 0.6859, 0.6804, 0.1128], ["O", 0.9275, 0.4532, 0.1347], ["Mg", 0.2181, 0.7331, 0.2234], ["O", 0.3218, 0.5826, 0.5671], ["Mg", 0.5411, 0.1921, 0.1385], ["Mg", 0.5917, 0.942, 0.0526], ["Mg", 0.3346, 0.2103, 0.0397], ["O", 0.3496, 0.6813, 0.0998], ["Mg", 0.1416, 0.1454, 0.8853], ["Mg", 0.5389, 0.0538, 0.5727], ["O", 0.9947, 0.0238, 0.2001], ["Al", 0.4682, 0.7087, 0.2052], ["O", 0.6721, 0.5836, 0.437], ["O", 0.0593, 0.7586, 0.5248], ["O", 0.786, 0.6127, 0.6496], ["O", 0.0459, 0.9971, 0.8477], ["O", 0.443, 0.9409, 0.9655], ["O", 0.8148, 0.7173, 0.2184], ["O", 0.7487, 0.3855, 0.3374], ["Mg", 0.8181, 0.4957, 0.436], ["O", 0.7791, 0.9691, 0.0817], ["Mg", 0.3035, 0.9517, 0.7054], ["Mg", 0.4285, 0.7697, 0.9601], ["Mg", 0.8317, 0.4553, 0.7041], ["Mg", 0.8931, 0.99, 0.9524], ["O", 0.7878, 0.6206, 0.9945], ["O", 0.5657, 0.5001, 0.667], ["O", 0.1798, 0.4502, 0.3595], ["Al", 0.6447, 0.6132, 0.5828], ["Mg", 0.7618, 0.4668, 0.9368], ["O", 0.0969, 0.633, 0.1493], ["Al", 0.7808, 0.9771, 0.7279], ["O", 0.2956, 0.0968, 0.7934], ["O", 0.3771, 0.1833, 0.2048], ["Al", 0.9693, 0.7286, 0.4034], ["O", 0.4751, 0.9659, 0.7116], ["O", 0.9127, 0.9438, 0.6446], ["O", 0.887, 0.3893, 0.5595], ["Al", 0.1129, 0.9437, 0.2589], ["Mg", 0.1872, 0.1813, 0.5715], ["O", 0.5708, 0.3507, 0.1825], ["Mg", 0.4328, 0.8008, 0.448], ["O", 0.2578, 0.2907, 0.8825], ["O", 0.2829, 0.2176, 0.4207], ["Mg", 0.3268, 0.0761, 0.3342], ["O", 0.3461, 0.6965, 0.3303], ["Mg", 0.0724, 0.8317, 0.8846], ["Mg", 0.4193, 0.2952, 0.4888], ["Mg", 0.9001, 0.8632, 0.1665], ["Mg", 0.1639, 0.8984, 0.5099], ["Mg", 0.7229, 0.2316, 0.4028], ["Mg", 0.0017, 0.3958, 0.9925], ["O", 0.7332, 0.326, 0.7655], ["Mg", 0.9035, 0.755, 0.6343], ["O", 0.7414, 0.8434, 0.7968], ["O", 0.9711, 0.5724, 0.3936], ["Mg", 0.3274, 0.5432, 0.4045], ["Al", 0.7476, 0.0475, 0.2045], ["O", 0.5924, 0.045, 0.1875], ["O", 0.6887, 0.9833, 0.6078], ["O", 0.3053, 0.2993, 0.6338], ["Mg", 0.1783, 0.6727, 0.597], ["O", 0.3495, 0.4007, 0.068], ["O", 0.0789, 0.2519, 0.2499], ["O", 0.5596, 0.5826, 0.1934], ["O", 0.4966, 0.1811, 0.9799], ["O", 0.9895, 0.7175, 0.7852], ["Mg", 0.405, 0.6959, 0.6607]]}, "run_times": ["r²SCAN and HSE06 on the channel's crystal in our DFT code (8 atoms): 26 s on 16 vCPUs (Intel Xeon).", "melt, quench and vibrations of the glass with PET-MAD, 6 runs (126 atoms): 2,616 to 4,400 s each on 4 vCPUs (AMD EPYC).", "r²SCAN relaxation of the glass in our DFT code, 6 runs (126 atoms): 61 to 354 s each on 16 vCPUs (AMD EPYC, Intel Xeon).", "levels of the glass in our DFT code, once with HSE06 and twice with dielectric-dependent PBE0, 6 runs (126 atoms): 252 to 393 s each on 16 vCPUs (AMD EPYC, Intel Xeon).", "melt and quench of the insulator on the channel with PET-MAD, 10 runs (251 atoms): 1,378 to 1,788 s each on 16 vCPUs (AMD EPYC).", "r²SCAN relaxation of the stack in our DFT code, 10 runs (251 atoms): 93 to 229 s each on 16 vCPUs (AMD EPYC, Intel Xeon)."]}